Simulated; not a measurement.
{"formula": "C8H24Cl2N4", "space_group": "P2_1/c", "property": "band gap under pressure", "method": {"name": "r²SCAN+rVV10, from cells of slightly less and more volume with the shape and atoms relaxed, at 0 K", "program": "dft", "known_error": "In our tests of r²SCAN on nine mostly stiff crystals without moments, the gap's dE/d ln V was on average 1.0 eV from the measured one and its dE/dP 7 meV per GPa, though a soft crystal's error per GPa can be many times that."}, "notes": ["Its molecules, chains or layers are only weakly bound to one another, so the modulus, and any slope per GPa, is rough.", "The remaining notes are on the crystal's structure and ground state.", "In a crystal of molecules, the gap in r²SCAN+rVV10 was typically 35 to 45% narrower than by G₀W₀ in our tests."], "values": {"gap_slope_with_pressure_meV_per_GPa": 286, "gap_slope_with_log_volume_eV": -3.18, "least_direct_gap_slope_with_log_volume_eV": -3.18, "hydrostatic_bulk_modulus_GPa": 11.1}, "structure": {"cell": {"a": 5.333, "b": 11.637, "c": 10.431, "beta": 91.21}, "sites": [["C", "4e", 0, 0.018, 0.2029], ["C", "4e", 0.0686, 0.0096, 0.4376], ["C", "4e", 0.1352, 0.2252, 0.1945], ["C", "4e", 0.2172, 0.101, 0.182], ["H", "4e", -0.0057, 0.2456, 0.1203], ["H", "4e", 0.0546, 0.2419, 0.288], ["H", "4e", 0.0668, 0.5691, 0.6838], ["H", "4e", 0.1509, 0.5362, 0.3671], ["H", "4e", 0.1898, 0.0858, 0.4471], ["H", "4e", 0.1914, 0.564, 0.9201], ["H", "4e", 0.2115, 0.5936, 0.1565], ["H", "4e", 0.2824, 0.1078, 0.6732], ["H", "4e", 0.2904, 0.0861, 0.0862], ["H", "4e", 0.3711, 0.0831, 0.2504], ["H", "4e", 0.4481, 0.2143, 0.5983], ["H", "4e", 0.4684, 0.2015, 0.7597], ["N", "4e", 0.1119, 0.5197, 0.1693], ["N", "4e", 0.3492, 0.1942, 0.68], ["Cl", "4e", 0.3535, 0.7319, 0.5634]], "relaxed_in": "r²SCAN+rVV10", "starting_structure": "a measured one from the Crystallography Open Database"}, "ground_state": {"method": "r²SCAN+rVV10", "program": "dft", "energy_above_hull_meV_per_atom": 87, "band_gap_eV": 5.68, "magnetic_order": "none"}, "notes_on_the_results": {"notes": ["With 2% less and more volume (steps of 0.02 in ln V), and the shape and atoms relaxed, the pressure changes by +0.23 and −0.21 GPa, which is a bulk modulus of 11.1 GPa. Each 1% of volume changes a by 0.76%, b by 0.33% and c by −0.10%, and the angles too.", "The r²SCAN+rVV10 gap changes by +66 meV when squeezed and by −61 meV when stretched, so dE/d ln V is −3.18 eV and dE/dP is 286.5 meV per GPa.", "The gap stays direct, so the least direct gap has nearly the same slope.", "The remaining notes are on the crystal's structure and ground state.", "Its volume ends 5% smaller than in the measured structure from which it began. The calculation leaves out thermal and zero-point expansion."]}, "run_times": {"this_property": ["r²SCAN+rVV10 relaxation in a fixed cell, 9 runs (76 atoms, 72 k-points): from 27 s (1 step) to 1.7 min (8 steps) on 16 vCPUs (Intel Xeon), summing to 10 min.", "r²SCAN+rVV10 single point with band energies, 3 runs (76 atoms, 20 k-points): from 9 s (bands at 36 k-points) to 55 s (bands at 75 k-points) on 16 vCPUs, summing to 88 s.", "Together these used 3.1 vCPU-hours."]}}